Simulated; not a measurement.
{"formula": "Ti4Ir2In5", "space_group": "P2/m", "property": "magnetic moments under pressure", "method": {"name": "r²SCAN, from cells of slightly less and more volume with the shape and atoms relaxed, at 0 K", "program": "dft", "known_error": "In our tests of r²SCAN on three strongly magnetic metals, the net moment's fall with pressure was within 12% of the measured one in two of them, but three times too small in YFe₂, and in 29 crystals whose d ln m/d ln V was 1 or more, another meta-GGA found no magnetic order in half, and typically differed by a factor of two in the rest."}, "notes": ["The values leave out spin–orbit coupling."], "caution": "Some of these results are doubtful; see the notes after them.", "values": {"log_moment_slope_with_log_volume": null, "hydrostatic_bulk_modulus_GPa": 113}, "structure": {"cell": {"a": 7.462, "b": 3.025, "c": 9.202, "beta": 93.66}, "sites": [["Ti", "2m", 0.2964, 0, 0.5719], ["Ti", "2m", 0.302, 0, 0.1471], ["Ir", "2n", 0.4133, 0.5, 0.3624], ["In", "1b", 0, 0.5, 0], ["In", "2n", 0.0296, 0.5, 0.3335], ["In", "2n", 0.3513, 0.5, 0.8663]], "relaxed_in": "r²SCAN", "starting_structure": "a calculated one from the Alexandria database"}, "ground_state": {"method": "r²SCAN", "program": "dft", "energy_above_hull_meV_per_atom": 33, "magnetic_order": "antiferromagnetic", "kind_of_order_is_decided_in_this_method": false}, "notes_on_the_results": {"notes": ["With 2% less and more volume (steps of 0.02 in ln V), and the shape and atoms relaxed, in the same magnetic order, the pressure changes by +2.38 and −2.13 GPa, which is a bulk modulus of 113 GPa. Each 1% of volume changes a by 0.40%, b by 0.30% and c by 0.30%, and the angles too.", "The integral of the spin density's size, which is 0.05 μB per atom, changes by +12.45% when squeezed and by −34.66% when stretched. Those make no single slope, as where the spin state changes. The squeezed side alone gives a d ln m/d ln V of −6.22 and the stretched side −17.33, and neither counts as a result.", "The remaining notes are on the crystal's structure and ground state.", "The magnetic order is undecided, since the lowest states are too close to rank with confidence. Only some starts reach its moments, and DFT often gives such a metal moments that the real one lacks, so this one's may not be real."]}, "run_times": {"this_property": ["r²SCAN relaxation in a fixed cell, 10 runs (22 atoms, 220 k-points, spin-polarised): from 1.8 min to 6.7 min (both of those: 4 steps) on 16 vCPUs, summing to 38 min."]}}